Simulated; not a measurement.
{"formula": "C24H24MnN2O8", "space_group": "P-1", "property": "effective masses", "method": {"name": "r²SCAN+rVV10 without spin–orbit coupling or phonons, as the bare bands' conductivity masses, averaged over each edge's carriers at 300 K", "program": "The DFT code and BoltzTraP2 26.3.1"}, "notes": ["A carrier's mass is the harmonic mean over directions.", "The distance to the next band is the least at one k-point, among the states within 0.1 eV of the edge.", "A density-of-states mass is that of one band with both spins which would hold as many carriers.", "The moments are held in their order, which a real crystal may have lost at 300 K. Another order, even of nearly the same energy, can halve or double a heavy mass.", "Values are capped at 50 mₑ. A heavier mass is only rough, and the interpolation's noise can make it far too light.", "Coordinates of k are in the reciprocal axes of the conventional cell.", "The remaining notes are on the crystal's structure and ground state.", "Without a U, the gap in r²SCAN+rVV10 of a compound with moments on an open d shell can be several times too narrow.", "r²SCAN+rVV10 can choose the wrong magnetic order, or give one to a crystal that really has none."], "caution": "Some of these results are doubtful; see the notes after them.", "structure": {"cell": {"a": 6.18, "b": 6.853, "c": 13.381, "alpha": 96.53, "beta": 96.31, "gamma": 112.64}, "sites": [["N", "2i", 0.1834, 0.1226, 0.1615], ["H", "2i", -0.0058, 0.6196, 0.3607], ["H", "2i", 0.013, 0.1097, 0.3899], ["H", "2i", 0.1427, 0.9567, 0.7922], ["H", "2i", 0.1096, 0.6686, 0.9222], ["H", "2i", 0.1621, 0.347, 0.9066], ["H", "2i", 0.157, 0.6849, 0.5437], ["H", "2i", 0.1516, 0.194, 0.5331], ["H", "2i", 0.2582, 0.7584, 0.0334], ["H", "2i", 0.2861, 0.7091, 0.69], ["H", "2i", 0.318, 0.2558, 0.7143], ["H", "2i", 0.3871, 0.2925, 0.916], ["H", "2i", 0.4741, 0.7904, 0.8683], ["Mn", "1a", 0, 0, 0], ["C", "2i", 0.0469, 0.0983, 0.2342], ["C", "2i", 0.1371, 0.1373, 0.3369], ["C", "2i", 0.1817, 0.6614, 0.3856], ["C", "2i", 0.2246, 0.6457, 0.2007], ["C", "2i", 0.2751, 0.699, 0.4883], ["C", "2i", 0.3269, 0.6799, 0.3115], ["C", "2i", 0.3391, 0.2311, 0.5544], ["C", "2i", 0.3818, 0.2064, 0.3699], ["C", "2i", 0.4183, 0.1916, 0.1916], ["C", "2i", 0.4317, 0.2661, 0.6571], ["C", "2i", 0.4776, 0.7652, 0.7068], ["C", "2i", 0.4825, 0.2461, 0.4791], ["O", "2i", -0.0007, 0.4429, 0.8238], ["O", "2i", 0.1968, 0.802, 0.9714], ["O", "2i", 0.2483, 0.2809, 0.9475], ["O", "2i", 0.3686, 0.7115, 0.1401]], "relaxed_in": "r²SCAN+rVV10", "starting_structure": "a measured one from the Crystallography Open Database"}, "values": {"electron_mass_mₑ": 8.0, "electron_masses_by_direction_mₑ": {"at 20° from [101]": 5.3, "at 27° from [10−1]": 7.8, "at 12° from b": 18}, "electron_density_of_states_mass_mₑ": 6.8, "effective_density_of_conduction_states_at_300_K_per_cm3": 4.4e+20, "conduction_bottom_at": "zone-boundary point k = (0.5, 0, 0)", "distance_to_the_next_conduction_band_of_its_spin_eV": 0.0, "distance_to_the_conduction_bottom_of_the_other_spin_eV": 0.01, "hole_mass_mₑ": 27, "hole_masses_by_direction_mₑ": {"along a": 9.9, "at 3° from the normal to the ab plane": "over 50", "at 6° from the normal to the ac plane": "over 50"}, "hole_density_of_states_mass_mₑ": 8.5, "effective_density_of_valence_states_at_300_K_per_cm3": 6.2e+20, "valence_top_at": "zone-boundary point k = (0, 0.5, 0)", "distance_to_the_next_valence_band_of_its_spin_eV": 0.23, "distance_to_the_valence_top_of_the_other_spin_eV": 1.77}, "ground_state": {"method": "r²SCAN+rVV10", "program": "dft", "energy_above_hull_meV_per_atom": 146, "magnetic_order": "ferromagnetic", "kind_of_order_is_decided_in_this_method": false}, "notes_on_the_results": {"notes": ["Holes, whose edge lies at the zone-boundary point k = (0, 0.5, 0): 9.87 mₑ along a, 150 at 3° from the normal to the ab plane and 360 at 6° from the normal to the ac plane, with a harmonic mean of 27.0. Their density-of-states mass, that of one band with both spins which would hold as many carriers as all their valleys do, is 8.51 mₑ. At the edge's own wavevector, the next band of its spin lies 0.38 eV lower. Among the states within 0.1 eV of the edge, that vertical distance falls to about 0.23 eV. The other spin's edge lies about 1.77 eV lower.", "The gap of these bands, 1.00 eV, is well under HSE06's, 2.61, so their edges may be other states than the real ones, or have other shapes.", "The remaining notes are on the crystal's structure and ground state.", "Its volume ends 6% smaller than in the measured structure from which it began. The calculation leaves out thermal and zero-point expansion.", "The magnetic order is undecided, since the lowest states are too close to rank with confidence."], "on_the_method": {"known_error": "We have no test on magnets or on crystals of molecules or on bands as narrow as its electrons' and holes', whose masses depend strongly on the functional, and whose real carriers often hop as small polarons."}}, "run_times": {"this_property": ["r²SCAN+rVV10 single point with band energies, 6 runs (59 atoms, 96 k-points, spin-polarised): from 39 s (bands at 2 k-points) to 2.3 min (bands at 320 k-points) on 16 vCPUs, summing to 8.1 min.", "BoltzTraP2, band interpolation and Boltzmann transport (59 atoms, 6 bands, 351 irreducible k-points): 4 s on 4 vCPUs (AMD EPYC).", "Together these used 2.2 vCPU-hours."]}}